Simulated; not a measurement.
{"formula": "Bi2Mo2O9", "space_group": "P2_1/c", "property": "relaxed structure and ground state", "method": {"name": "r²SCANh", "program": "dft", "in_general": "The crystal is relaxed with density functional theory in a plane-wave PAW code, using r²SCANh, a hybrid of r²SCAN with a tenth of exact exchange, with spin. DFT starts from a learned potential's guess (PET-MAD or PET-OMat) where that lies near the starting structure, and from the starting structure too where the guess goes far. A few collinear magnetic orders are tried wherever a moment survives, and the relaxation keeps the starting symmetry unless such an order lowers it. All this is at 0 K, for perfectly ordered crystals, without zero-point energy, spin–orbit coupling, a Hubbard U or long-range dispersion forces. Here r²SCAN relaxes each crystal first and searches its magnetic orders. r²SCANh then relaxes it again on a coarser k-mesh, and its energy is corrected to the usual mesh by the change that r²SCAN shows between the two. That leaves an error of about 2 meV per atom in an insulator, and up to 20 in a metal. Where both functionals give a crystal no moments and a gap of over 0.15 eV, and r²SCAN shows that the coarser mesh displaces its structure, that is corrected in the same way.", "caveats": ["Spin–orbit coupling, which is left out, may narrow this gap. In our tests on 266 insulators with bismuth, pooled over methods from PBE and r²SCAN to hybrids and G₀W₀, it took 0.45 eV off the gap in the median, and up to 1.7."]}, "structure": {"cell": {"a": 11.863, "b": 10.813, "c": 16.827, "beta": 134.61}, "sites": [["Bi", "4e", 0.004, 0.1234, 0.2436], ["Bi", "4e", 0.3399, 0.6212, 0.2528], ["Bi", "4e", 0.3449, 0.623, 0.6044], ["Bi", "4e", 0.3584, 0.1199, 0.6], ["Mo", "4e", 0.004, 0.6263, 0.921], ["Mo", "4e", 0.0081, 0.6278, 0.5894], ["Mo", "4e", 0.3276, 0.6224, 0.9173], ["Mo", "4e", 0.3376, 0.1327, 0.9212], ["O", "4e", 0.0807, 0.2433, 0.6792], ["O", "4e", 0.0812, 0.508, 0.899], ["O", "4e", 0.0907, 0.0071, 0.9061], ["O", "4e", 0.0982, 0.7415, 0.6953], ["O", "4e", 0.1354, 0.2047, 0.0355], ["O", "4e", 0.1491, 0.056, 0.599], ["O", "4e", 0.1586, 0.5645, 0.6022], ["O", "4e", 0.1687, 0.6871, 0.0576], ["O", "4e", 0.2074, 0.5122, 0.8098], ["O", "4e", 0.2157, 0.2539, 0.898], ["O", "4e", 0.2178, 0.7426, 0.9082], ["O", "4e", 0.2256, 0.0127, 0.8231], ["O", "4e", 0.429, 0.5456, 0.0437], ["O", "4e", 0.4425, 0.0685, 0.0565], ["O", "4e", 0.4539, 0.6905, 0.9066], ["O", "4e", 0.459, 0.186, 0.9055], ["O", "4e", 0.4659, 0.7359, 0.7531], ["O", "4e", 0.4735, 0.0076, 0.7475]], "relaxed_in": "r²SCANh", "starting_structure": "a measured one from the Crystallography Open Database", "before_relaxation": {"space_group": "P2_1/c", "cell": {"a": 11.899, "b": 10.813, "c": 16.86, "beta": 134.76}, "sites": [["Bi", "4e", 0.0027, 0.1232, 0.2441], ["Bi", "4e", 0.3408, 0.6228, 0.253], ["Bi", "4e", 0.345, 0.6229, 0.6033], ["Bi", "4e", 0.3566, 0.1209, 0.6002], ["Mo", "4e", 0.0053, 0.625, 0.9216], ["Mo", "4e", 0.0079, 0.6272, 0.5893], ["Mo", "4e", 0.3301, 0.623, 0.9173], ["Mo", "4e", 0.3365, 0.1321, 0.9209], ["O", "4e", 0.075, 0.241, 0.674], ["O", "4e", 0.079, 0.505, 0.899], ["O", "4e", 0.091, 0.006, 0.907], ["O", "4e", 0.098, 0.74, 0.694], ["O", "4e", 0.137, 0.2, 0.038], ["O", "4e", 0.143, 0.056, 0.595], ["O", "4e", 0.158, 0.563, 0.605], ["O", "4e", 0.168, 0.687, 0.056], ["O", "4e", 0.211, 0.512, 0.808], ["O", "4e", 0.214, 0.249, 0.899], ["O", "4e", 0.22, 0.743, 0.909], ["O", "4e", 0.227, 0.011, 0.823], ["O", "4e", 0.432, 0.546, 0.044], ["O", "4e", 0.436, 0.066, 0.053], ["O", "4e", 0.449, 0.692, 0.903], ["O", "4e", 0.453, 0.187, 0.903], ["O", "4e", 0.467, 0.739, 0.752], ["O", "4e", 0.472, 0.007, 0.745]]}}, "values": {"volume_Å3_per_atom": 14.77, "density_g_per_cm3": 6.52, "formation_energy_eV_per_atom": -1.816, "band_gap_eV": 3.76, "least_direct_gap_eV": 3.8, "magnetic_order": "none"}, "measured": ["The calculation began from the structure of COD 1529758 (Chen and Sleight, Journal of Solid State Chemistry, 1986)."], "notes_on_the_results": {"notes": ["Relaxed Bi₂Mo₂O₉: space group P2_1/c, 104 atoms in the primitive cell, 14.77 Å³ per atom, 6.52 g/cm³", "Neighbours: Bi1 has 8 O at 2.33 to 2.56 Å [BiO₈ square antiprism]. Bi2 and Bi3 have 8 O at 2.15 to 2.88 Å. Bi4 has 8 O at 2.18 to 2.92 Å. Mo1, Mo2, Mo3 and Mo4 have 4 O at 1.73 to 1.80 Å [MoO₄ tetrahedron, angles 105 to 117°]. O1, O7, O9, O13 and O16 have 1 Mo at 1.74 to 1.78 Å and 1 Bi at 2.28 to 2.54 Å (Mo–O–Bi 134 to 145°). O2, O3, O10, O11, O14 and O15 have 1 Mo at 1.76 to 1.80 Å and 2 Bi (1 at 2.37 to 2.52 and 1 at 2.76 to 2.92 Å). O4, O6, O8 and O12 have 1 Mo at 1.76 to 1.80 Å and 2 Bi at 2.46 to 2.76 Å. O5 has 1 Mo at 1.73 Å and 1 Bi at 2.78 Å (Mo–O–Bi 131°). O17 and O18 have 3 Bi at 2.15 to 2.21 Å. The shortest Bi–Bi distance is 3.54 Å, Bi–Mo 3.78 Å and Mo–Mo 3.86 Å.", "Formation energy: −1.816 eV per atom, from rhombohedral Bi (space group R-3m), bcc Mo (space group Im-3m) and O₂ molecules.", "Magnetism: no moments.", "r²SCAN had relaxed the crystal to 14.84 Å³ per atom.", "Band gap (r²SCANh): 3.76 eV, indirect, from the zone-boundary point k = (0, 0, 0.5) to a point near k = (0.5, 0, −0.33). The least direct gap is 3.80 eV, at a point near k = (0.15, 0, 0.12). Spin–orbit coupling, which is left out, may narrow this gap. In our tests on 266 insulators with bismuth, pooled over methods from PBE and r²SCAN to hybrids and G₀W₀, it took 0.45 eV off the gap in the median, and up to 1.7. On this structure r²SCAN's gap is 3.09 eV, and its least direct gap is 3.13 eV. Here k is in the reciprocal axes of the conventional cell."]}, "run_times": {"this_calculation": ["The learned potential PET-MAD, first guess at the structure, which DFT may not use (104 atoms): 50 s on 4 vCPUs (AMD EPYC).", "r²SCAN single point, 3 runs (104 atoms): from 40 s (8 k-points, spin-polarised) to 98 s (36 k-points) on 16 vCPUs, summing to 3.4 min.", "r²SCAN single point (104 atoms, 2 k-points): 31 s on 4 vCPUs (AMD EPYC).", "r²SCAN relaxation (104 atoms, 8 k-points, 7 steps): 48 s on 16 vCPUs (AMD EPYC).", "r²SCANh relaxation (104 atoms, 2 k-points, 7 steps): 93 s on 32 vCPUs (AMD EPYC).", "r²SCAN single point with band energies, 4 runs (104 atoms, 8 k-points): from 37 s (bands at 6 k-points) to 1.7 min (bands at 43 k-points) on 16 vCPUs (AMD EPYC), summing to 5.4 min.", "r²SCANh single point with band energies (104 atoms, 2 k-points, bands at 3 k-points): 1.7 min on 32 vCPUs (AMD EPYC).", "Together these used 4.4 vCPU-hours."]}}